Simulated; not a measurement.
{"formula": "Mg2InPN4", "space_group": "Pmn2_1", "property": "quasiparticle band gap", "method": {"name": "G₀W₀ from r²SCAN, without phonons or spin–orbit coupling, but for the values that name the coupling", "program": "dft", "known_error": "In our tests on 16 semiconductors with heavy atoms, none an oxide, G₀W₀ from r²SCAN missed the measured band gap by 0.2 eV on average without spin–orbit coupling, and by 0.13 with it."}, "notes": ["For the gap with spin–orbit coupling, each band edge is moved as the coupling moves it in r²SCAN.", "Excitons absorb light below this gap: by some tens of meV in a covalent semiconductor, by up to several tenths of an eV in an oxide, and by 1 to 4 eV where molecular ions or separate groups, such as NO₂⁻ or VO₄³⁻, hold them.", "The DFT code gives the quasiparticle levels, and our own scripts extrapolate them in plane waves and k-points and interpolate them onto a denser mesh of k-points.", "Coordinates of k are in the reciprocal axes of the conventional cell."], "caution": "Some of these results are doubtful; see the notes after them.", "structure": {"cell": {"a": 6.433, "b": 5.662, "c": 5.23}, "sites": [["Mg", "4b", 0.2472, 0.169, 0], ["In", "2a", 0, 0.3522, 0.4981], ["P", "2a", 0, 0.676, 0.9925], ["N", "2a", 0, 0.3938, 0.0828], ["N", "2a", 0, 0.6898, 0.6775], ["N", "4b", 0.2078, 0.8188, 0.1046]], "relaxed_in": "r²SCAN", "starting_structure": "a calculated one from the Alexandria database"}, "values": {"band_gap_eV": 3.63, "gap_type": "indirect, but nearly direct", "valence_top_at": "zone-boundary point k = (0, 0.5, 0)", "conduction_bottom_at": "Γ", "least_direct_gap_eV": 3.66, "least_direct_gap_at": "Γ", "numerical_error_eV": 0.06, "quasiparticle_weight_at_valence_top": 0.78, "quasiparticle_weight_at_conduction_bottom": 0.82, "gap_between_the_same_states_in_r²SCAN_eV": 2.36, "gap_between_the_same_states_with_bare_exchange_eV": 10.3, "band_gap_with_spin_orbit_eV": 3.63, "least_direct_gap_with_spin_orbit_eV": 3.66}, "ground_state": {"method": "r²SCAN", "program": "dft", "energy_above_hull_meV_per_atom": 8, "band_gap_eV": 2.36, "magnetic_order": "none"}, "notes_on_the_results": {"notes": ["Other k-points, in another valley or along a flat band, lie so near an edge in energy that whether the gap is direct is too close to tell. Taken at face value, the valence band is 0.03 eV lower at Γ than at the zone-boundary point k = (0, 0.5, 0).", "In r²SCAN the valence-band top is at Γ, where G₀W₀'s band is too near its own top to tell which is higher.", "On 32 k-points, with the screening and the empty bands cut off at 100 eV, G₀W₀'s gap is an unconverged 3.37 eV. Extrapolating the mesh, from 16 and 32 points, changes that by −0.01 eV. Extrapolating the basis, by runs with harder PAW files and cutoffs of up to 260 eV on a coarser mesh, and by a remainder that is fitted to higher cutoffs in small cells, changes it by +0.26 eV. The numerical error is about ±0.06 eV, mostly from the basis.", "Spin–orbit coupling changes r²SCAN's gap by under 0.02 eV."]}, "run_times": {"this_property": ["G₀W₀@r²SCAN quasiparticle energies with their ground state, 6 runs (16 atoms): from 6 s (2 k-points, 491 bands, 100 eV screening cutoff) to 62 s (32 k-points, 491 bands, 100 eV screening cutoff) on 4 vCPUs (AMD EPYC), summing to 2.5 min.", "r²SCAN+SOC single point with band energies (16 atoms, 48 k-points, with a search for the band edges over many further k-points): 18 s on 16 vCPUs (Intel Xeon).", "Together these used 15 vCPU-minutes."]}}